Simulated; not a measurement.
{"formula": "UHfSe4", "space_group": "C2/m", "property": "electric field gradients and quadrupole couplings", "method": {"name": "r²SCAN+rVV10", "program": "dft", "known_error": "In our tests on 74 crystals, none a known magnet or with a U, 83 quadrupole couplings lay typically 10% from the measured ones, but small ones can be far off, and in four salts with nearly degenerate d orbitals Fe's Mössbauer splittings were mostly 1.6 to 3 times too large."}, "notes": ["The gradients are for atoms at rest. Vzz is the tensor's principal value of largest size. A coupling is the size of eQVzz/h, for the isotope's tabulated quadrupole moment Q (Stone, IAEA, INDC(NDS)-0833, 2021). A site's number counts its element's sites in the structure's order.", "Spin–orbit coupling is left out, which can move the gradients at and beside U and Hf. In our tests it moved some heavy elements' by next to nothing, and Bi's in Bi₂Se₃ by over half.", "The gradients are those of the magnetic state, whose order, uneven filling of the orbitals or slight distortion can give a site a gradient or an asymmetry that the structure's symmetry forbids. Where it makes a site's atoms differ, the largest is given. An NQR line leaves out the hyperfine field of that order, which would split it.", "The remaining notes are on the crystal's structure and ground state.", "A partly filled 5f shell has several states in r²SCAN, and a calculation can end in one that is up to 0.1 eV per atom above the lowest, with another gap and another ranking of the magnetic orders.", "The ground state's moments on uranium are the spins alone, without the orbital moments that spin–orbit coupling brings. The real moments on uranium, and their order, may be quite different, or they may vanish.", "r²SCAN puts the filled 5f levels of uranium too high and the empty ones too low, which can close a gap, and then makes its magnetic order unreliable.", "r²SCAN+rVV10 can give a metal moments that are too large, or that the real one lacks, and can choose the wrong order."], "caution": "Some of these results are doubtful; see the notes after them.", "structure": {"cell": {"a": 14.089, "b": 3.946, "c": 6.855, "beta": 118.7}, "sites": [["U", "2a", 0, 0, 0], ["Hf", "2d", 0, 0.5, 0.5], ["Se", "4i", 0.1232, 0, 0.7748], ["Se", "4i", 0.3745, 0, 0.6906]], "relaxed_in": "r²SCAN+rVV10", "starting_structure": "a calculated one from the Alexandria database"}, "values": {"sites": {"U": {"Vzz_1e21_V_per_m2": null}, "Hf": {"Vzz_1e21_V_per_m2": -6.99, "asymmetry": 0.35, "Vzz_axis": "towards a neighbouring Se", "isotope": "177Hf", "quadrupole_coupling_size_MHz": 570, "highest_NQR_line_MHz": 121}, "Se1": {"Vzz_1e21_V_per_m2": 3.94, "asymmetry": 0.81}, "Se2": {"Vzz_1e21_V_per_m2": 3.75, "asymmetry": 0.94}}}, "ground_state": {"method": "r²SCAN+rVV10", "program": "dft", "energy_above_hull_meV_per_atom": 58, "magnetic_order": "ferromagnetic", "kind_of_order_is_decided_in_this_method": false}, "notes_on_the_results": {"notes": ["In 10²¹ V/m², Vzz comes out as +17.9 (asymmetry 0.12) at U. That isn't given as a value, since the f shell may be partly filled, and this calculation can't be relied on for which of its orbitals are filled.", "At Se1 and Se2, a coarser mesh of k-points may change the gradient by up to a quarter, or by 0.04 × 10²¹ V/m² where it is small.", "Where the asymmetry is near 1, Vzz's sign and axis say little.", "The remaining notes are on the crystal's structure and ground state.", "The magnetic order is undecided, since the lowest states are too close to rank with confidence."]}, "run_times": {"this_property": ["r²SCAN+rVV10 single point with electric field gradients, 2 runs (6 atoms, spin-polarised): 2.2 min (1,152 k-points) and 6.5 min (2,916 k-points) on 16 vCPUs (Intel Xeon)."]}}